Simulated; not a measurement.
{"formula": "TiGa", "space_group": "P4/mmm", "property": "surface energy and work function", "of": {"face": "(1 1 0)", "termination": "TiGa, with TiGa at 1.98 Å beneath it as cut"}, "method": {"name": "r²SCAN on a slab", "program": "dft", "known_error": "In our r²SCAN tests, work functions were 0.2 eV too low on average and up to 0.7 (37 faces of 16 crystals), and five elements' mean surface energies within 21% of measurement; compounds' are untested."}, "notes": ["The surface stress is rough: in our test on one face of a metal, it went from 0.8 to 1.9 N/m with the mesh and the thickness.", "The cut breaks 25.6 Ti–Ga (2.79 Å), 12.8 Ga–Ga (2.80 Å) and 12.8 Ti–Ti (2.80 Å) bonds per nm², for the two new faces together.", "The slab is bare and stoichiometric. A learned potential (PET-OMat) chose its cut and starting positions, from which r²SCAN relaxed it. A reconstruction may have been missed, and no other thickness was tried."], "structure": {"cell": {"a": 2.795, "c": 3.95}, "sites": [["Ti", "1a", 0, 0, 0], ["Ga", "1d", 0.5, 0.5, 0.5]], "relaxed_in": "r²SCAN", "starting_structure": "a calculated one from the Materials Project", "slab": {"atoms": 16, "thickness_A": 15.8, "surface_cell": {"a": 3.95, "b": 3.95, "gamma": 90.0}}}, "values": {"surface_energy_J_per_m2": 1.59, "work_function_eV": 4.09, "tensile_surface_stress_averaged_over_directions_N_per_m": 3.4, "outer_atoms_move_out_from_slab_middle_A": {"Ti": 0.0, "Ga": 0.04}}, "ground_state": {"method": "r²SCAN", "program": "dft", "energy_above_hull_meV_per_atom": 0, "magnetic_order": "none"}, "run_times": {"this_property": ["The learned potential PET-OMat, first guess at the structure, which DFT may not use (2 atoms): 16 s on 4 vCPUs (AMD EPYC).", "The learned potential PET-OMat, screening and relaxations of candidate slabs, 3 runs (at most 112 atoms): from 20 s (1 face) to 50 s (12 faces) on 16 vCPUs (AMD EPYC), summing to 91 s.", "r²SCAN relaxation in a fixed cell, 2 runs (cell with vacuum): 22 s (8 atoms, 169 k-points, 5 steps) and 29 s (16 atoms, 100 k-points, 4 steps) on 4 vCPUs (AMD EPYC).", "r²SCAN relaxation in a fixed cell (14 atoms, 104 k-points, cell with vacuum, 4 steps): 11 s on 16 vCPUs (AMD EPYC).", "r²SCAN single point, 6 runs: from 10 s (2 atoms, 6,800 k-points) to 67 s (14 atoms, 240 k-points, cell with vacuum) on 4 vCPUs, summing to 2.8 min.", "Together these used 43 vCPU-minutes.", "These runs were for 3 cuts of its faces together."]}}